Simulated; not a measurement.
{"formula": "Rb8AuI4Cl3", "space_group": "R-3m", "property": "orbital make-up of the electronic states", "method": {"name": "r²SCAN+rVV10, with Löwdin's projections of the states", "program": "our DFT code", "known_error": "In our tests on 61 crystals, our DFT code and VASP agreed within 0.05 eV on a centre and 1 point on a share nine times in ten, but another choice of orbitals often changes a share by 10 to 60% of itself, and typically moves a centre by 0.1 eV, or by 0.3 for an early metal's d and 0.7 for a metal's p."}, "notes": ["Our DFT code projects the states on free atoms' orbitals, made orthogonal by Löwdin's method, and our own script averages over energy, so counts and shares are approximate.", "A shell's centre is the mean energy of the middle 80% of its filled states, over all its element's atoms, and its marks are the means around their 10% and 90% points. Its count includes its share of the bonds, so a formally empty shell has one too.", "Energies are from the valence-band top, and states are counted down to −12 eV, or −17 for Rb 4p, I 5p and Cl 3p. A shell may have gaps between its marks, so its centre is a mean and needn't be a level. Weight in a distant band can pull a mark far out, and the centre too.", "The shares of the highest filled and the lowest empty state are means over any states that are degenerate with them. Those within 0.3 eV can differ, since a flatter band nearby can outweigh that state.", "These states are calculated without spin–orbit coupling, which would split Au 5d, I 5p and Rb 4p.", "The remaining notes are on the crystal's structure and ground state.", "In our tests on compounds of Rh, Ir, Pd, Pt or Au with oxygen or a halogen, the gap in r²SCAN+rVV10 was typically 30 to 50% narrower than HSE06's, which may itself be too wide.", "With spin–orbit coupling a gap in r²SCAN+rVV10 is usually too narrow, so it needn't be nearer the real one than the gap without."], "caution": "Some of these results are doubtful; see the notes after them.", "structure": {"cell": {"a": 9.836, "c": 24.111}, "sites": [["Rb", "6c", 0, 0, 0.2598], ["Rb", "18h", 0.1634, 0.8366, 0.592], ["Au", "3a", 0, 0, 0], ["I", "3b", 0, 0, 0.5], ["I", "9d", 0.5, 0, 0.5], ["Cl", "9e", 0.5, 0, 0]], "relaxed_in": "r²SCAN+rVV10", "starting_structure": "a calculated one from the Alexandria database"}, "values": {"filled_shells": {"Rb 4p": {"electrons_per_atom": 6.0, "centre_eV": -9.66, "lower_mark_eV": -9.8, "upper_mark_eV": -9.5}, "Au 5d": {"electrons_per_atom": 10.0, "centre_eV": -1.07, "lower_mark_eV": -1.1, "upper_mark_eV": -0.9}, "I 5p": {"electrons_per_atom": 5.7, "centre_eV": -0.72, "lower_mark_eV": -1.1, "upper_mark_eV": -0.4}, "Cl 3p": {"electrons_per_atom": 5.8, "centre_eV": -1.71, "lower_mark_eV": -1.9, "upper_mark_eV": -1.5}}, "shares_within_0.3_eV_of_the_valence_band_top_percent": {"I 5p": 46, "Au 5d": 1, "Cl 3p": 1, "the rest": 53}, "shares_within_0.3_eV_of_the_conduction_band_bottom_percent": {"I 5p": 2, "Cl 3p": 1, "the rest": 97}, "shares_of_the_highest_filled_state_percent": {"I 5p": 24, "Au 5d": 1, "the rest": 74}, "shares_of_the_lowest_empty_state_percent": {"I 5p": 3, "Cl 3p": 1, "the rest": 97}}, "ground_state": {"method": "r²SCAN+rVV10", "program": "our DFT code", "energy_above_hull_meV_per_atom": 30, "magnetic_order": "none"}, "notes_on_the_results": {"notes": ["The highest energy at which Rb 4p holds most of the states is −9.42 eV, and the next band begins 7.45 eV above that.", "The rest of the states lies in shells that aren't named, such as most elements' outer s, or in no orbital, as between the atoms. At the valence-band top and conduction-band bottom it is so large that the named shells are a poor description. Most metals' empty p shells aren't projected on, so their neighbours' counts and shares take in part of that weight."]}, "run_times": {"this_property": ["Our DFT code, r²SCAN+rVV10 single point with density of states (16 atoms, 3×3×3 k-mesh, 7×7×7 k-mesh for the density of states): 58 s on 16 vCPUs (Intel Xeon)."]}}